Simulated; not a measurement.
{"formula": "Cr3V(PO4)6", "space_group": "P1", "property": "orbital make-up of the electronic states", "method": {"name": "r²SCAN+U (U = 1 eV on Cr and 1 eV on V), with Löwdin's projections of the states", "program": "our DFT code", "known_error": "In our tests on eleven compounds of Cr to Ni, VASP's U, which acts on other orbitals than our DFT code's, gave the d states 1 to 9 points more of the valence edge, in one made the lowest empty state another band's, and moved the d states' centre up by up to 0.4 eV and the anion's p down by up to 0.6 in the five where those were compared, while another choice of orbitals often changes a share by 10 to 60% of itself."}, "notes": ["Our DFT code projects the states on free atoms' orbitals, made orthogonal by Löwdin's method, and our own script averages over energy, so counts and shares are approximate.", "A shell's centre is the mean energy of the middle 80% of its filled states, over all its element's atoms, and its marks are the means around their 10% and 90% points. Its count includes its share of the bonds, so a formally empty shell has one too.", "What a shell has below the lowest energy that is counted, as in the 2s bands of N, O and F, is left out, so its count can be short.", "Energies are from the valence-band top, and states are counted down to −12 eV. A shell may have gaps between its marks, so its centre is a mean and needn't be a level. Weight in a distant band can pull a mark far out, and the centre too.", "The U lowers the filled states of the shell that it acts on and raises the empty ones, so these figures depend on its size.", "The shares of the highest filled and the lowest empty state are means over any states that are degenerate with them. Those within 0.3 eV can differ, since a flatter band nearby can outweigh that state.", "The rest of the states lies in shells that aren't named, such as most elements' outer s, or in no orbital, as between the atoms. Most metals' empty p shells aren't projected on, so their neighbours' counts and shares take in part of that weight.", "The remaining notes are on the crystal's structure and ground state.", "r²SCAN+U can choose the wrong magnetic order, or give one to a crystal that really has none.", "With a U, an order of the d orbitals can distort a crystal far more than it really does."], "caution": "The crystal's structure or ground state is in some doubt; see the notes after the results.", "values": {"filled_shells": {"Cr 3d": {"electrons_per_atom": 3.9, "centre_eV": -3.59, "lower_mark_eV": -7.1, "upper_mark_eV": -0.5}, "V 3d": {"electrons_per_atom": 2.8, "centre_eV": -4.7, "lower_mark_eV": -8.2, "upper_mark_eV": -1.7}, "P 3p": {"electrons_per_atom": 1.0, "centre_eV": -5.56, "lower_mark_eV": -7.0, "upper_mark_eV": -2.4}, "O 2p": {"electrons_per_atom": 4.9, "centre_eV": -3.37, "lower_mark_eV": -7.1, "upper_mark_eV": -0.8}}, "shares_within_0.3_eV_of_the_valence_band_top_percent": {"O 2p": 67, "Cr 3d": 29, "P 3p": 1, "V 3d": 1, "the rest": 3}, "shares_within_0.3_eV_of_the_conduction_band_bottom_percent": {"O 2p": 49, "Cr 3d": 45, "V 3d": 1, "P 3p": 1, "the rest": 4}, "shares_of_the_highest_filled_state_percent": {"O 2p": 63, "Cr 3d": 33, "V 3d": 1, "the rest": 3}, "shares_of_the_lowest_empty_state_percent": {"O 2p": 46, "Cr 3d": 46, "V 3d": 2, "P 3p": 2, "the rest": 4}, "other_spins_edge_below_the_valence_band_top_eV": 0.48, "other_spins_edge_above_the_conduction_band_bottom_eV": 1.44, "top_and_bottom_have_opposite_spins": false}, "structure": {"cell": {"a": 8.207, "b": 8.228, "c": 8.561, "alpha": 61.3, "beta": 89.78, "gamma": 60.1}, "sites": [["Cr", "1a", 0, 0, 0], ["Cr", "1a", 0.2204, 0.5629, 0.6509], ["Cr", "1a", 0.717, 0.5733, 0.1379], ["V", "1a", 0.4931, 0.0106, 0.4843], ["P", "1a", 0.1074, 0.5078, 0.3139], ["P", "1a", 0.328, 0.7803, 0.8225], ["P", "1a", 0.3857, 0.7873, 0.3171], ["P", "1a", 0.6048, 0.0683, 0.8219], ["P", "1a", 0.8279, 0.0641, 0.3177], ["P", "1a", 0.8888, 0.5069, 0.8222], ["O", "1a", 0.09, 0.4586, 0.7913], ["O", "1a", 0.1205, 0.6832, 0.1479], ["O", "1a", 0.1675, 0.483, 0.4955], ["O", "1a", 0.1765, 0.9514, 0.8623], ["O", "1a", 0.1881, 0.9675, 0.1628], ["O", "1a", 0.2576, 0.6475, 0.8074], ["O", "1a", 0.2588, 0.2816, 0.3364], ["O", "1a", 0.3527, 0.9137, 0.6347], ["O", "1a", 0.3547, 0.6605, 0.5054], ["O", "1a", 0.4541, 0.287, 0.8086], ["O", "1a", 0.4604, 0.9155, 0.3409], ["O", "1a", 0.5279, 0.6113, 0.9755], ["O", "1a", 0.5399, 0.6128, 0.2867], ["O", "1a", 0.5439, 0.0897, 0.6403], ["O", "1a", 0.5941, 0.8868, 0.9871], ["O", "1a", 0.6234, 0.1157, 0.34], ["O", "1a", 0.7262, 0.7222, 0.6412], ["O", "1a", 0.8069, 0.0298, 0.8454], ["O", "1a", 0.8366, 0.2613, 0.2746], ["O", "1a", 0.8431, 0.024, 0.1593], ["O", "1a", 0.875, 0.3159, 0.8546], ["O", "1a", 0.8851, 0.5372, 0.9836], ["O", "1a", 0.9021, 0.5493, 0.2887], ["O", "1a", 0.9845, 0.8568, 0.5025]], "relaxed_in": "r²SCAN+U (U = 1 eV on Cr and 1 eV on V)", "starting_structure": "a calculated one from the Materials Project"}, "ground_state": {"method": "r²SCAN+U", "program": "our DFT code", "energy_above_hull_meV_per_atom": 61, "magnetic_order": "ferromagnetic"}, "notes_on_the_results": {"notes": ["The remaining notes are on the crystal's structure and ground state.", "The crystal's relaxation began in space group R3 with 34 atoms in the primitive cell, and didn't keep that symmetry.", "The electrons with a U may settle in several states, and this is the lowest that a search found in this cell.", "In our tests on oxides of tetravalent or pentavalent Cr, so narrow a gap in r²SCAN with a U was typically a quarter of HSE06's. So it may be several times too narrow, though the only one that we could set against measurement was too wide."]}, "run_times": {"this_property": ["Our DFT code, r²SCAN+U single point with density of states (34 atoms, 100 k-points, 640-point k-mesh for the density of states, spin-polarised): 14 min on 16 vCPUs (AMD EPYC)."]}}